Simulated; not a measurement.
{"formula": "La2W2O9", "space_group": "P-1", "property": "point defect", "of": {"defect": "O vacancy", "site": ["O", "2i", 0.1818, 0.5282, 0.9038]}, "method": {"name": "HSE06 supercell at one k-point, with the atoms held where r²SCAN left them after a search in PBEsol, and corrected for its size", "program": "VASP 6.6.1, with our DFT code for the band gap and the permittivities, and pydefect 0.10.1 for the correction", "known_error": "Seven anion vacancies' levels were 0.5 eV from measured ones on average."}, "notes": ["Charges from +2 to 0 were calculated, in a supercell of 78 atoms whose images lie 9.7 Å apart. There, at one mean-value k-point, away from Γ, VASP relaxed seven defect structures with PBEsol, and then, with r²SCAN, the best at each charge that the defect held. A relaxation stops, often at its first step in the second functional, once it is predicted to gain under 4 meV more in the first or 8 meV in the second, and that gain is counted. One that runs out of steps may have up to 50 meV left. The size correction (after Kumagai and Oba) uses a static permittivity of 15 to 39 by axis. Of three sites it is on the one that is lowest at a charge of +2, by 0.37 and 0.62 eV in PBEsol. Its other charges were started only there, and on another site its levels may differ. Of the nine sites that O has, only three were calculated.", "In such a compound of W, HSE06's gap may be too wide as well as too narrow, and the levels' depths err with it.", "The remaining notes are on the crystal's structure and ground state.", "In a wide-gap oxide of Ti, V, Nb, Ta, Mo or W, the gap in r²SCAN is typically 0 to 15% below the measured edge of absorption, by our tests."], "caution": "Some of these results are doubtful; see the notes after them.", "values": {"host_band_gap_eV": 4.49, "stable_charges": [2, 1, 0], "further_charges_may_be_stable": true, "transition_levels": [{"charges": "+2/+1", "above_valence_band_eV": 3.72, "below_conduction_band_eV": 0.77}, {"charges": "+1/0", "above_valence_band_eV": 4.36, "below_conduction_band_eV": 0.13}]}, "structure": {"cell": {"a": 7.048, "b": 7.292, "c": 7.304, "alpha": 70.42, "beta": 83.41, "gamma": 84.98}, "sites": [["La", "2i", 0.124, 0.4123, 0.2708], ["La", "2i", 0.3427, 0.8486, 0.742], ["W", "2i", 0.2219, 0.9385, 0.2711], ["W", "2i", 0.3435, 0.3543, 0.7971], ["O", "2i", 0.0091, 0.0955, 0.2288], ["O", "2i", 0.1581, 0.7459, 0.4909], ["O", "2i", 0.1545, 0.354, 0.65], ["O", "2i", 0.1818, 0.5282, 0.9038], ["O", "2i", 0.2275, 0.8181, 0.0887], ["O", "2i", 0.3127, 0.0899, 0.4166], ["O", "2i", 0.3564, 0.1973, 0.0544], ["O", "2i", 0.4786, 0.4649, 0.292], ["O", "2i", 0.4873, 0.1542, 0.7233]], "relaxed_in": "r²SCAN", "starting_structure": "a measured one from the Crystallography Open Database"}, "ground_state": {"method": "r²SCAN", "program": "our DFT code", "energy_above_hull_meV_per_atom": 0, "magnetic_order": "none"}, "notes_on_the_results": {"notes": ["VASP then ran HSE06 on three of the defect's structures and on the perfect cell, with the atoms held. Those are the states that were stable in r²SCAN or might become so, and the hybrid hasn't tested any other charge. The valence-band top is the perfect cell's highest level, moved by r²SCAN's step from its k-point to the true top, and the gap of 4.5 eV is HSE06's by our DFT code. These values leave out spin–orbit coupling, which narrows the ground state's gap by 0.02 eV.", "As the Fermi level rises through the gap, the defect's charge seems to go from +2 to +1, then 0. (+2/+1) lies 3.72 eV above the valence-band top and 0.77 eV below the conduction-band bottom. (+1/0) lies 4.36 eV above the valence-band top and 0.13 eV below the conduction-band bottom. No negative state was found to be stable in the gap.", "Counting from the valence-band top, the study from r²SCAN's energies, in the same gap, has (+2/+1) at 3.46 eV; (+1/0) unsettled at 4.43 eV. That study's energy at a charge of +1 isn't plain r²SCAN's, whose self-interaction tends to spread a carrier. The trapped electron's energy is taken from its orbital, as calculated in the same structure without that carrier.", "At a charge of +2, its nearest W (at first 1.93 Å away) moves about 0.4 Å outwards. At a charge of +1, with one unpaired electron and 83% of the atoms' spin on one W, one O atom nearby moves 2.1 Å, into the empty site (so that the vacancy is then on that atom's site), and then has 1 W at 1.85 Å and 1 La at 2.52 Å. At a charge of 0, its nearest W (at first 1.93 Å away) moves about 0.1 Å outwards.", "With self-interaction taken out, the study in r²SCAN traps an electron 1.02 eV from the conduction-band bottom, at a charge of +1. Methods can differ by half an eV or more on such a carrier, even on one structure.", "No run was made at a negative charge, since the search stops where PBEsol shows no level of the defect's own for more electrons, so such a state isn't ruled out.", "At a charge of +1 the vacancy has moved from the site that is named to a neighbouring one, which may be of another kind. Only the nearest neighbours are listed, so longer bonds may be left out.", "The study in r²SCAN has these doubts, which the hybrid hasn't tested. A separate search, for the crystal's neutral vacancies, which our DFT code relaxed from a learned potential's guesses, found this defect lower, with a formation energy at the valence-band top of 1.63 eV at a charge of 0, though perhaps on another site. So a stable charge or a level may be missing or wrong here.", "Another form of this crystal is 4 meV per atom lower, so this one may be unstable to a distortion that this supercell can't hold."]}, "run_times": {"this_property": ["Our DFT code, r²SCAN single point (26 atoms, 36 k-points): 26 s on 4 vCPUs (Intel Xeon Platinum 8259CL).", "Our DFT code, HSE06 single point with band energies (26 atoms, 3×3×3 k-mesh, bands at 1 k-point): 2.2 min on 16 vCPUs (AMD EPYC).", "Our DFT code, r²SCAN single point with band energies (26 atoms, 60 k-points, bands at 4 k-points): 65 s on 4 vCPUs (Intel Xeon Platinum 8259CL).", "Our DFT code, r²SCAN DFPT Γ-point phonons, permittivity and Born charges with their ground state (26 atoms, 36 k-points, further k-points of its own for the field's response): 6 s on one H100 GPU.", "pydefect, finite-size charge corrections, 12 runs: 2 to 4 s each on 4 vCPUs, summing to 29 s.", "Its runs, timed or not, include those on the perfect crystal, and the semilocal search for the defect's structures."]}}